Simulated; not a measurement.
{"formula": "Ac2ReO5", "space_group": "I4/m", "property": "electric field gradients and quadrupole couplings", "method": {"name": "r²SCAN", "program": "dft", "known_error": "In our tests on 74 crystals, 83 quadrupole couplings of various elements lay typically 10% from the measured ones, and within 25% four times in five, though small ones can be far off."}, "notes": ["The gradients are for atoms at rest. Vzz is the tensor's principal value of largest size. A coupling is the size of eQVzz/h, for the isotope's tabulated quadrupole moment Q (Stone, IAEA, INDC(NDS)-0833, 2021). A site's number counts its element's sites in the structure's order. The gradients are calculated with harder PAW data than usual, which can change the gradients at elements other than Re by about a tenth.", "Spin–orbit coupling is left out, which can move the gradients at and beside Re. In our tests it moved some heavy elements' by next to nothing, and Bi's in Bi₂Se₃ by over half.", "The remaining notes are on the crystal's structure and ground state.", "The gap in r²SCAN is typically 20 to 30% too narrow, by our tests.", "With spin–orbit coupling a gap in r²SCAN is usually too narrow, so it needn't be nearer the real one than the gap without."], "structure": {"cell": {"a": 9.166, "c": 6.22}, "sites": [["Ac", "8h", 0.1087, 0.3166, 0], ["Re", "4e", 0, 0, 0.3183], ["O", "4d", 0, 0.5, 0.25], ["O", "16i", 0.0917, 0.8176, 0.2447]], "relaxed_in": "r²SCAN", "starting_structure": "a guess, made by putting other elements into another crystal's structure, and relaxing or resizing it with learned potentials"}, "values": {"sites": {"Ac": {"Vzz_1e21_V_per_m2": 11.2, "asymmetry": 0.61}, "Re": {"Vzz_1e21_V_per_m2": 47.3, "asymmetry": 0.0, "Vzz_axis": "along c", "isotope": "187Re", "quadrupole_coupling_size_MHz": 2217, "highest_NQR_line_MHz": 665}, "O1": {"Vzz_1e21_V_per_m2": 0.057, "asymmetry": 0.0, "isotope": "17O", "quadrupole_coupling_size_MHz": 0.035, "highest_NQR_line_MHz": 0.011}, "O2": {"Vzz_1e21_V_per_m2": 3.52, "asymmetry": 0.55, "isotope": "17O", "quadrupole_coupling_size_MHz": 2.18, "highest_NQR_line_MHz": 0.62}}}, "ground_state": {"method": "r²SCAN", "program": "dft", "energy_above_hull_meV_per_atom": 0, "magnetic_order": "none"}, "notes_on_the_results": {"notes": ["By Löwdin's projections, Re's d orbitals hold 5.03 electrons, and dxy + dx²−y² − (dxz + dyz)/2 − dz² is −0.78, with z along the axis of Vzz. These counts move charge from anions to cations, so they compare only between sites with like neighbours, and to about 0.03 electron. A positive imbalance makes Vzz more positive, but uneven p orbitals, which aren't counted, often outweigh it."]}, "run_times": {"this_property": ["r²SCAN single point with electric field gradients (16 atoms, 160 k-points, 800 eV cutoff): 74 s on 4 vCPUs (Intel Xeon).", "r²SCAN single point (16 atoms, 160 k-points): 47 s on 4 vCPUs (Intel Xeon).", "Together these used 8.1 vCPU-minutes."]}}